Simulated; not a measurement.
{"material": "amorphous SiO₂/largely crystalline HfO₂ with an oxide layer of 50% C and 50% Ca", "family": "dipole layers between amorphous silica and largely crystalline hafnia", "design": {"dopant": "C", "codopant": "Ca", "share": 50}, "added_cations_1e14_per_cm2": {"C": 3.63, "Ca": 3.63}, "method": "Learned potentials made this structure. NEP89 quenched the two films, and PET-MAD relaxed them, and then, with every mass set to 25 u, melted the middle of the stack at 5000 K, held it at 3200 K for 4.5 ps, cooled it to 1400 K in 9 ps and then to 100 K, and relaxed it. r²SCAN at 500 eV (PAW, Γ point, dipole correction) then relaxed it for up to 12 steps, towards 0.12 eV/Å. Atoms tagged 0 stayed where the potentials put them, and those tagged 2 moved as one body. The undoped stacks' and crystalline oxides' values were calculated beforehand in the DFT code, with the same PAW files. A threshold shift is the vacuum step of a blank, which is the same stack with a layer of HfO₂, less this stack's. In trials with C alone, no chain of bonds joined the silica to the hafnia in 12 of 16 cells. The shift of such a cell is that of two separate faces with the oxide between them, and not of a bonded gate stack. About half of the carbon was free CO₂.", "check_against_measurements": "This method missed its check: for six elements, differences between mean shifts were 0.32 V off, where 0.25 was allowed and predicting no change gives 0.44. That supports a large change's direction, and not its size. The other quantities are unchecked. No measured shift was compared for C. No measured shift was compared for Ca.", "limits": "There is no silicon channel, gate metal or fixed charge, and the layer was put at the interface by hand. The potentials have no explicit long-range electrostatics. PET-MAD's energies favour large dipoles more than r²SCAN's do, so it probably exaggerates differences between layers. The slab's free faces can set its gap. The melt's height is fixed by an assumed volume for each oxide, which the added thickness mostly repeats.", "note": "This is one small glass. Its step scatters from glass to glass by 0.6 to 1.2 V, depending on the layer, so only the mean of many is a prediction. A state's shares are as the DFT code divides it among the atoms, and another division would give other shares.", "zero_of_the_shifts": "The blank only adds HfO₂ to HfO₂, which should shift nothing, yet its vacuum step lies 0.26 ± 0.05 V from that of the stack with no layer, for an unknown cause. So the zero of these shifts is unsure by about that much, and those from the blank were mostly more negative than the measured ones.", "threshold_shift_of_all_cells_V": {"mean": -0.777, "standard_error": 0.092, "cells": 124, "mean_from_the_stack_with_no_layer": -0.517}, "r2SCAN": {"vacuum_step_hafnia_less_silica_eV": -1.316, "slab_gap_eV": 4.096, "highest_filled_state_shares": {"O": 0.94, "Si": 0.05, "Hf": 0.0, "Ca": 0.01, "C": 0.0}, "lowest_empty_state_shares": {"O": 0.45, "Si": 0.01, "Hf": 0.25, "Ca": 0.04, "C": 0.25}, "threshold_shift_V": 0.214, "largest_force_left_eV_per_angstrom": 0.112, "dopants": {"C": {"effective_coordination_number": 2.69, "oxygen_bond_angstrom": 1.251, "share_of_its_oxygens_on_Si": 0.18, "share_of_its_oxygens_on_Hf": 0.45}, "Ca": {"effective_coordination_number": 4.75, "oxygen_bond_angstrom": 2.343, "share_of_its_oxygens_on_Si": 0.16, "share_of_its_oxygens_on_Hf": 0.74}}, "Si_O_Si_bridges": 45, "oxygens_on_one_Si": 6, "O_O_bonds": 0}, "structure_from_the_learned_potentials": {"cell_angstrom": [10.5, 10.5, 29.0], "elements": "O Si O Si O O Si Si O Si O Si O O O O Si O O O O Si Si O O O Si O O O O O Si O O O O Si O O O O Si O O Si Si Si O O O Si O O Si O O O O O O Si Si O O O O O Si Si Si Si O O O O O Hf O Hf O Hf O O O O Hf O O O Hf O O O Hf Hf O O O O O Hf O O O Hf O O O O O Hf Hf Hf Hf Hf Hf O O Hf O O O O Hf Hf O Hf O O Hf O Hf O O O O Hf Hf Hf O O O O O O O O Ca O C O O O C C O O Ca Ca C Ca O O", "tags": "11000111100000111010100001100110101010001001010000001100100111111111110012121112111122121221121111122122122212211212212221221212222211112212121111111111111111111111", "positions_angstrom": [[10.438, 0.052, 12.122], [7.604, 2.893, 10.868], [5.775, 4.204, 5.303], [0.482, 7.724, 5.946], [7.397, 4.171, 7.313], [2.885, 3.641, 9.674], [4.617, 9.448, 11.128], [3.71, 6.942, 11.417], [6.671, 3.72, 11.93], [7.151, 4.893, 5.866], [1.87, 5.605, 8.182], [2.647, 4.184, 8.192], [4.549, 8.046, 6.204], [10.038, 4.964, 7.178], [6.929, 2.727, 9.41], [2.965, 5.88, 12.4], [5.867, 7.148, 9.604], [0.224, 9.252, 5.402], [7.45, 7.624, 9.519], [6.677, 8.81, 7.317], [5.579, 0.074, 11.702], [1.114, 0.074, 5.855], [10.056, 5.0, 5.547], [2.691, 8.866, 8.107], [0.391, 0.531, 7.223], [0.908, 4.076, 11.327], [2.106, 3.063, 10.951], [0.072, 7.45, 7.522], [1.223, 1.496, 5.073], [10.225, 5.868, 9.709], [1.598, 1.58, 10.752], [8.544, 4.627, 5.042], [2.346, 8.959, 9.672], [0.797, 4.043, 5.066], [5.187, 1.884, 15.91], [3.434, 2.932, 5.358], [7.112, 10.28, 9.652], [5.918, 7.465, 6.835], [4.088, 4.281, 7.457], [10.306, 6.548, 5.064], [2.569, 7.475, 10.374], [8.363, 1.619, 7.408], [0.286, 5.98, 8.202], [8.924, 3.81, 10.739], [2.669, 10.062, 5.908], [6.466, 4.228, 13.423], [9.507, 0.617, 8.03], [7.537, 9.067, 8.663], [5.611, 6.534, 8.128], [2.092, 7.518, 5.894], [8.942, 9.605, 8.135], [4.738, 3.371, 6.26], [7.815, 1.455, 11.556], [9.868, 1.097, 9.553], [7.131, 2.637, 7.797], [1.788, 3.089, 7.32], [9.788, 5.832, 12.327], [5.706, 2.26, 7.031], [6.842, 6.506, 5.898], [7.442, 5.377, 13.979], [3.262, 10.034, 10.494], [7.189, 10.471, 11.29], [3.47, 4.51, 13.075], [5.143, 8.588, 9.827], [3.185, 3.211, 12.183], [5.047, 6.239, 10.707], [4.243, 8.264, 12.219], [0.865, 9.524, 9.932], [0.401, 0.455, 10.673], [10.059, 4.916, 11.024], [1.808, 2.898, 5.682], [3.081, 8.616, 6.542], [2.582, 9.254, 16.397], [2.016, 9.006, 23.954], [8.878, 5.201, 16.3], [5.517, 9.004, 23.95], [1.99, 0.096, 20.261], [1.908, 9.658, 18.398], [3.716, 2.899, 18.227], [3.767, 2.607, 23.516], [0.503, 5.563, 18.016], [3.773, 1.559, 19.813], [7.001, 5.574, 18.193], [3.835, 5.377, 18.266], [3.77, 4.076, 22.125], [7.269, 4.075, 22.134], [5.514, 4.121, 18.571], [2.025, 6.563, 23.898], [5.511, 0.165, 20.231], [0.266, 4.079, 22.137], [7.266, 2.602, 23.52], [10.437, 3.265, 18.877], [2.104, 2.747, 20.152], [9.016, 6.562, 23.905], [3.792, 6.621, 19.855], [1.941, 4.288, 18.686], [1.159, 1.021, 17.986], [7.3, 8.186, 17.861], [2.843, 8.04, 18.926], [2.02, 3.755, 23.946], [7.271, 1.35, 21.934], [5.525, 9.42, 18.441], [3.775, 6.604, 21.94], [0.259, 1.353, 21.939], [0.078, 8.904, 17.89], [5.519, 5.194, 22.422], [0.264, 9.325, 22.14], [7.27, 6.603, 21.943], [5.464, 7.944, 19.755], [3.765, 9.324, 22.133], [9.015, 3.754, 23.954], [9.103, 4.659, 18.29], [9.446, 5.574, 14.37], [3.768, 7.856, 23.527], [0.478, 1.613, 19.799], [0.266, 7.858, 23.534], [9.017, 5.195, 22.43], [2.193, 5.414, 20.297], [5.518, 1.311, 23.886], [7.267, 7.855, 23.53], [3.766, 1.35, 21.934], [5.472, 2.69, 20.028], [7.269, 9.322, 22.136], [5.518, 6.56, 23.9], [8.782, 9.361, 18.62], [0.265, 2.607, 23.524], [7.588, 3.094, 18.634], [5.518, 10.438, 22.417], [0.269, 6.605, 21.948], [9.015, 9.006, 23.958], [2.015, 10.442, 22.423], [5.514, 3.752, 23.947], [7.264, 6.806, 19.829], [8.636, 8.258, 20.132], [8.77, 5.42, 20.13], [9.101, 0.559, 19.98], [2.015, 1.315, 23.891], [9.015, 10.442, 22.424], [7.168, 1.538, 19.797], [2.02, 5.195, 22.424], [7.136, 0.19, 18.267], [9.013, 1.312, 23.897], [6.496, 2.931, 14.478], [5.547, 5.393, 20.28], [9.926, 2.748, 13.976], [3.14, 7.198, 15.805], [2.805, 4.034, 14.541], [4.965, 4.795, 13.55], [0.791, 7.185, 16.474], [3.844, 0.166, 18.256], [0.237, 1.977, 14.281], [5.848, 3.976, 16.364], [1.087, 1.283, 14.653], [4.727, 8.529, 16.649], [5.81, 2.918, 15.626], [1.828, 4.332, 15.357], [1.793, 3.678, 16.427], [0.985, 5.208, 14.995], [9.733, 8.485, 12.493], [3.014, 1.561, 16.516], [3.499, 8.291, 16.264], [6.829, 6.385, 16.185], [9.724, 7.403, 14.688], [7.831, 9.25, 12.04]]}, "structure_after_r2SCAN": {"cell_angstrom": [10.5, 10.5, 29.0], "elements": "O Si O Si O O Si Si O Si O Si O O O O Si O O O O Si Si O O O Si O O O O O Si O O O O Si O O O O Si O O Si Si Si O O O Si O O Si O O O O O O Si Si O O O O O Si Si Si Si O O O O O Hf O Hf O Hf O O O O Hf O O O Hf O O O Hf Hf O O O O O Hf O O O Hf O O O O O Hf Hf Hf Hf Hf Hf O O Hf O O O O Hf Hf O Hf O O Hf O Hf O O O O Hf Hf Hf O O O O O O O O Ca O C O O O C C O O Ca Ca C Ca O O", "tags": "11000111100000111010100001100110101010001001010000001100100111111111110012121112111122121221121111122122122212211212212221221212222211112212121111111111111111111111", "positions_angstrom": [[10.359, 0.099, 12.091], [7.593, 2.92, 10.834], [5.775, 4.204, 5.303], [0.482, 7.724, 5.946], [7.397, 4.171, 7.313], [2.886, 3.632, 9.669], [4.571, 9.483, 11.096], [3.653, 6.983, 11.396], [6.699, 3.85, 11.834], [7.151, 4.893, 5.866], [1.87, 5.605, 8.182], [2.647, 4.184, 8.192], [4.549, 8.046, 6.204], [10.038, 4.964, 7.178], [6.896, 2.728, 9.395], [2.894, 5.92, 12.362], [5.835, 7.173, 9.6], [0.224, 9.252, 5.402], [7.425, 7.638, 9.536], [6.677, 8.81, 7.317], [5.519, 0.125, 11.654], [1.114, 0.074, 5.855], [10.056, 5.0, 5.547], [2.691, 8.866, 8.107], [0.391, 0.531, 7.223], [0.907, 4.119, 11.306], [2.091, 3.086, 10.947], [0.072, 7.45, 7.522], [1.223, 1.496, 5.073], [10.198, 5.882, 9.688], [1.564, 1.607, 10.773], [8.544, 4.627, 5.042], [2.301, 8.99, 9.653], [0.797, 4.043, 5.066], [5.118, 1.986, 15.702], [3.434, 2.932, 5.358], [7.119, 10.288, 9.651], [5.918, 7.465, 6.835], [4.088, 4.281, 7.457], [10.306, 6.548, 5.064], [2.506, 7.515, 10.364], [8.363, 1.619, 7.408], [0.286, 5.98, 8.202], [8.958, 3.754, 10.656], [2.669, 10.062, 5.908], [6.435, 4.353, 13.319], [9.507, 0.617, 8.03], [7.537, 9.067, 8.663], [5.611, 6.534, 8.128], [2.092, 7.518, 5.894], [8.942, 9.605, 8.135], [4.738, 3.371, 6.26], [7.747, 1.497, 11.56], [9.849, 1.131, 9.537], [7.131, 2.637, 7.797], [1.788, 3.089, 7.32], [9.686, 5.825, 12.243], [5.706, 2.26, 7.031], [6.842, 6.506, 5.898], [7.339, 5.562, 13.855], [3.219, 10.066, 10.462], [7.135, 10.51, 11.286], [3.415, 4.561, 13.037], [5.119, 8.62, 9.807], [3.158, 3.23, 12.183], [4.991, 6.28, 10.697], [4.189, 8.306, 12.192], [0.824, 9.563, 9.919], [0.367, 0.495, 10.658], [10.034, 4.905, 10.974], [1.808, 2.898, 5.682], [3.081, 8.616, 6.542], [2.457, 9.236, 16.189], [1.875, 9.095, 23.732], [8.747, 5.342, 16.153], [5.376, 9.093, 23.728], [1.856, 0.17, 20.032], [1.781, 9.752, 18.168], [3.58, 2.983, 18.016], [3.626, 2.696, 23.294], [0.377, 5.642, 17.832], [3.634, 1.642, 19.588], [6.858, 5.696, 17.996], [3.696, 5.463, 18.055], [3.628, 4.165, 21.904], [7.128, 4.164, 21.913], [5.381, 4.22, 18.376], [1.884, 6.652, 23.677], [5.371, 0.247, 20.004], [0.125, 4.168, 21.916], [7.125, 2.691, 23.299], [10.281, 3.344, 18.692], [1.964, 2.82, 19.948], [8.875, 6.651, 23.684], [3.645, 6.712, 19.634], [1.795, 4.36, 18.503], [1.063, 1.13, 17.761], [7.17, 8.314, 17.591], [2.65, 8.098, 18.702], [1.879, 3.844, 23.724], [7.13, 1.439, 21.713], [5.398, 9.521, 18.203], [3.634, 6.694, 21.718], [0.118, 1.442, 21.718], [-0.057, 9.025, 17.656], [5.378, 5.283, 22.201], [0.123, 9.414, 21.919], [7.128, 6.692, 21.722], [5.316, 8.033, 19.498], [3.624, 9.413, 21.912], [8.874, 3.843, 23.732], [8.967, 4.755, 18.114], [9.345, 5.7, 14.271], [3.627, 7.945, 23.305], [0.341, 1.688, 19.575], [0.125, 7.947, 23.312], [8.876, 5.284, 22.208], [2.056, 5.502, 20.086], [5.377, 1.4, 23.664], [7.126, 7.944, 23.308], [3.624, 1.439, 21.713], [5.332, 2.772, 19.807], [7.128, 9.411, 21.914], [5.377, 6.649, 23.678], [8.642, 9.477, 18.365], [0.124, 2.696, 23.302], [7.451, 3.199, 18.444], [5.377, 10.527, 22.195], [0.128, 6.694, 21.727], [8.874, 9.095, 23.736], [1.874, 10.531, 22.201], [5.373, 3.842, 23.725], [7.122, 6.914, 19.626], [8.484, 8.378, 19.875], [8.628, 5.529, 19.932], [8.961, 0.648, 19.754], [1.874, 1.404, 23.669], [8.874, 10.531, 22.202], [7.03, 1.625, 19.578], [1.879, 5.284, 22.202], [6.986, 0.311, 18.031], [8.872, 1.401, 23.675], [6.514, 3.054, 14.359], [5.404, 5.486, 20.069], [9.85, 2.736, 13.738], [3.058, 7.197, 15.586], [2.759, 4.115, 14.511], [4.916, 4.857, 13.46], [0.727, 7.281, 16.331], [3.717, 0.25, 18.01], [0.177, 1.982, 14.05], [5.742, 4.082, 16.195], [1.041, 1.316, 14.455], [4.613, 8.549, 16.448], [5.754, 3.021, 15.463], [1.689, 4.377, 15.222], [1.553, 3.692, 16.265], [0.875, 5.251, 14.802], [9.672, 8.522, 12.383], [2.92, 1.68, 16.281], [3.389, 8.296, 16.058], [6.656, 6.583, 16.01], [9.702, 7.518, 14.533], [7.737, 9.296, 12.076]]}, "run_times": ["melt and quench of 2 cells with the learned potential PET-MAD, 64 runs (164 atoms): 2,156 to 4,932 s each on 4 vCPUs (AMD EPYC, Intel Xeon).", "r²SCAN relaxation, 125 runs (164 atoms): 141 to 1,114 s each on 16 vCPUs (AMD EPYC, Intel Xeon).", "HSE06 single point, 4 runs (164 atoms): 451 to 696 s each on 16 vCPUs (AMD EPYC)."]}